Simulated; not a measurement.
{"conductor": "WSi2 (C11b)", "boundary": "(307)[010] symmetric tilt boundary", "disorientation_deg": 88, "series": ["The resistance of grain boundaries in WSi2 (C11b): symmetric tilt about [010]", "The resistance of the (307)[010] symmetric tilt boundary in C11b conductors"], "method": "Landauer transmission at zero bias between two semi-infinite perfect crystals, from plane-wave PAW DFT in our DFT code, in r²SCAN, PBEsol, LAK (the meta-GGA of Lebeda, Aschebrock and Kümmel) and PBEsol+SOC (with spin–orbit coupling), all on one structure. The junction's potential comes from a slab of 270 atoms, with about 25 Å or more of each crystal, k-points that span 57 Å or more, Fermi–Dirac occupations at 300 K and no search for lower electronic states. Each crystal's potential comes from a bulk run of its own. The plane waves fade out smoothly around 330 eV in r²SCAN, 330 eV in PBEsol, 570 eV in LAK and 330 eV in PBEsol+SOC. The conductance per area, G, is averaged over the electrons' energies at 300 K, with the atoms at rest, and is summed over 945 inequivalent k-points in r²SCAN, which the program refined. With G₁ and G₂ the perfect crystals' ballistic conductances, the specific resistance is 1/G − (1/G₁ + 1/G₂)/2, a formula that takes the arriving electrons' directions to be randomised. 1 fΩ m² is 10⁻¹⁵ Ω m². In r²SCAN, PBEsol, LAK and PBEsol+SOC we left out the program's second self-consistent run, at 300 K and on refined k-points.", "structure_found_by": "The clean boundary is flat, ordered and at 0 K. 1,395 trials on interatomic potentials, ranked by the learned potential PET-MAD, proposed its forms, at the crystal's own composition. r²SCAN relaxed the best in a periodic bicrystal, whose boundaries are about 13 Å apart, and this is the lowest that ended soundly, or the simplest that ties with it. It was then set between two perfect crystals at r²SCAN's lattice, which were held at the offset of that bicrystal's grains, and r²SCAN relaxed the 20 Å between them again, in a slab with about 7 Å or more of each.", "tests": "On 15 ordered grain boundaries in 11 conductors, 25 Å of each crystal in the slab changed the resistance by at most 0.5%. Relaxing a region about 10 Å thicker around each of those boundaries changed its resistance by at most 2%. As a second code, SIESTA with TBtrans repeated 200 of our smaller ordered boundaries in PBEsol, on the same structures and by the same formula. Of those, 95 had a guest, and 183 were drawn at random. It gave no result on 2 more. Our DFT code's whole resistance differed from SIESTA's by a median 1.3%, and by at most 20%.", "lab_check": "We found no usable measurement of the resistance of a boundary or fault in such a compound. On elemental metals' clean boundaries this method missed its lab check, as in earlier studies, since real polycrystals resisted up to several times as much.", "doubts": ["Some of these results are doubtful; see the notes after them."], "results": {"r²SCAN": {"specific_resistance_fOhm_m2": 8.01, "conductance_per_fOhm_m2": 0.0693, "perfect_crystal's_ballistic_conductance_per_fOhm_m2": 0.156, "percent_of_channels_reflected": 55.5, "program's_estimate_of_the_k_sum's_error_in_the_conductance_percent": 0.8}, "PBEsol": {"specific_resistance_fOhm_m2": 7.28, "conductance_per_fOhm_m2": 0.07579, "perfect_crystal's_ballistic_conductance_per_fOhm_m2": 0.169, "percent_of_channels_reflected": 55.2, "program's_estimate_of_the_k_sum's_error_in_the_conductance_percent": 0.9}, "LAK": {"specific_resistance_fOhm_m2": 8.14, "conductance_per_fOhm_m2": 0.06724, "perfect_crystal's_ballistic_conductance_per_fOhm_m2": 0.149, "percent_of_channels_reflected": 54.8, "program's_estimate_of_the_k_sum's_error_in_the_conductance_percent": 0.7}, "PBEsol+SOC": {"specific_resistance_fOhm_m2": 7.52, "conductance_per_fOhm_m2": 0.07349, "perfect_crystal's_ballistic_conductance_per_fOhm_m2": 0.164, "percent_of_channels_reflected": 55.3, "program's_estimate_of_the_k_sum's_error_in_the_conductance_percent": 1.0}}, "range_across_methods_as_percent_of_their_mean": 11.1, "resistivity_that_one_such_boundary_across_a_line_every_10_nm_would_add_uOhm_cm": {"r²SCAN": 80.1, "PBEsol": 72.8, "LAK": 81.4, "PBEsol+SOC": 75.2}, "copper_calculated_likewise": {"boundary": "Σ5 (210)[001] symmetric tilt boundary", "specific_resistance_fOhm_m2": {"r²SCAN": 0.142, "PBEsol": 0.14, "LAK": 0.146}, "this_boundary's_over_that": {"r²SCAN": 56, "PBEsol": 52, "LAK": 56}}, "the_boundary": {"about": "In r²SCAN, for the clean boundary in the periodic bicrystal. A bond joins unlike atoms within 3.27 Å. An atom is disturbed if its neighbours lie, as a root mean square, over a tenth of the shortest bond from their places in either grain.", "lattice_constants_A": [3.212, 3.212, 7.804], "energy_J_m2": 1.777, "excess_volume_A3_per_A2": 0.17, "repeat's_area_A2": 52.1, "the_boundary's_plane_is": "no mirror or glide plane", "disturbed_atoms_per_nm2": 32.6, "net_bonds_missing_per_nm2": 9.6, "shortest_distances_A": {"bicrystal": {"Si–Si": 2.29, "Si–W": 2.4, "W–W": 3.03}, "bulk": {"Si–Si": 2.58, "Si–W": 2.61, "W–W": 3.21}}}, "its_electrons": {"method": "r²SCAN", "percent_reflected_at_0.15_eV_below_the_Fermi_level_at_it_and_0.15_eV_above": [52, 55, 59], "least_and_most_Bader_charge_e": {"between_the_crystals": {"W": [-0.06, 0.27], "Si": [-0.2, 0.14]}, "in_the_lower_crystal": {"W": 0.08, "Si": -0.04}}}, "structure": {"repeat_in_the_plane_A": [[3.2116, 0.0, 0.0], [-1.6058, 16.2287, 0.0]], "lower_crystal": {"fills_the_heights_below_A": 3.425, "vectors_A": [[3.2116, 0.0, 0.0], [-1.6058, 16.2287, 0.0], [1.6058, -6.1511, 0.7722]], "atoms_A": [["W", -0.803, 9.423, 6.646], ["Si", -0.803, 11.308, 8.456], ["Si", -0.803, 13.167, 10.242]]}, "atoms_between_A": [["W", 2.409, 1.572, 3.552], ["Si", -0.803, 15.757, 3.819], ["Si", 0.803, 13.695, 4.066], ["W", -0.803, 11.653, 4.332], ["Si", 0.803, 9.611, 4.598], ["Si", 2.409, 7.545, 4.841], ["W", 0.803, 5.504, 5.099], ["Si", 2.409, 3.459, 5.362], ["Si", 0.803, 1.389, 5.605], ["W", 0.803, 15.575, 5.867], ["Si", -0.803, 13.543, 6.154], ["Si", 0.803, 11.482, 6.392], ["W", -0.803, 9.438, 6.643], ["Si", 0.803, 7.384, 6.924], ["Si", 2.409, 5.322, 7.157], ["W", 0.803, 3.273, 7.397], ["Si", 2.409, 1.229, 7.663], ["Si", -0.803, 15.402, 7.938], ["W", 0.803, 13.375, 8.218], ["Si", -0.803, 11.334, 8.464], ["Si", 0.803, 9.26, 8.691], ["W", 2.409, 7.208, 8.955], ["Si", 0.803, 5.18, 9.232], ["Si", 2.409, 3.096, 9.459], ["W", 0.803, 1.058, 9.693], ["Si", 0.803, 15.242, 10.066], ["Si", -0.803, 13.215, 10.308], ["W", 0.803, 11.185, 10.489], ["Si", -0.803, 9.07, 10.716], ["Si", 0.803, 7.003, 11.118], ["W", 2.409, 4.94, 11.262], ["Si", 0.803, 2.988, 11.459], ["Si", 2.409, 0.862, 11.741], ["W", -0.803, 15.11, 12.184], ["Si", 0.803, 13.076, 12.401], ["Si", -0.803, 11.007, 12.515], ["W", 0.803, 9.058, 12.656], ["Si", 0.803, 1.772, 13.443], ["Si", 2.409, 4.124, 13.574], ["W", 0.803, 6.129, 13.706], ["Si", 2.409, 7.99, 14.074], ["Si", 0.803, 10.726, 14.421], ["W", -0.803, 12.663, 14.506], ["Si", 0.803, 14.682, 14.488], ["Si", 0.803, 0.245, 15.155], ["W", 2.409, 2.338, 15.396], ["Si", 0.803, 4.339, 15.528], ["Si", 2.409, 6.344, 15.78], ["W", 0.803, 8.56, 15.967], ["Si", -0.803, 10.638, 16.341], ["Si", 0.803, 12.739, 16.576], ["W", -0.803, 14.692, 16.926], ["Si", 2.409, 0.472, 17.172], ["Si", 0.803, 2.525, 17.407], ["W", 2.409, 4.591, 17.631], ["Si", 0.803, 6.641, 17.857], ["Si", -0.803, 8.703, 18.079], ["W", 0.803, 10.744, 18.363], ["Si", -0.803, 12.799, 18.676], ["Si", 0.803, 14.843, 18.933], ["W", 0.803, 0.664, 19.229], ["Si", 2.409, 2.701, 19.456], ["Si", 0.803, 4.772, 19.671], ["W", 2.409, 6.822, 19.909], ["Si", 0.803, 8.86, 20.184], ["Si", -0.803, 10.925, 20.443], ["W", 0.803, 12.953, 20.733], ["Si", -0.803, 14.999, 21.0], ["Si", 2.409, 0.84, 21.247], ["W", 0.803, 2.895, 21.499], ["Si", 2.409, 4.933, 21.753], ["Si", 0.803, 6.997, 21.983], ["W", -0.803, 9.03, 22.249], ["Si", 0.803, 11.075, 22.53], ["Si", -0.803, 13.137, 22.779], ["W", 0.803, 15.183, 23.047]], "upper_crystal": {"fills_the_heights_above_A": 23.169, "vectors_A": [[-3.2116, 0.0, 0.0], [1.6058, -16.2287, 0.0], [-1.6058, 6.1511, 0.7722]], "atoms_A": [["W", 2.409, 6.806, 19.947], ["Si", 2.409, 4.921, 21.757], ["Si", 2.409, 3.062, 23.543]]}}, "notes_on_the_results": {"doubts": ["In r²SCAN, PBEsol, LAK and PBEsol+SOC: a crystal has few channels. "]}, "run_times": ["r²SCAN relaxation between two leads, in our DFT code (130 atoms): 100 s on 32 vCPUs (AMD EPYC).", "r²SCAN transmission in our DFT code (270 atoms): 8,951 s on 32 vCPUs (Intel Xeon).", "PBEsol transmission in our DFT code (270 atoms): 7,576 s on 32 vCPUs (Intel Xeon).", "LAK transmission in our DFT code, in which at least one calculation stopped for want of memory (270 atoms): 1,096 s on 32 vCPUs (Intel Xeon).", "LAK transmission in our DFT code (270 atoms): 476 s on one H100.", "PBEsol+SOC transmission in our DFT code (270 atoms): 1,424 s on one H100."]}